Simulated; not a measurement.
{"formula": "Cu3Ge", "space_group": "Pmmn", "property": "dilute substitutional solute", "of": {"solute": "P"}, "method": {"name": "r²SCAN supercell, relaxed in a fixed cell and corrected for its strain", "program": "dft", "known_error": "In pure non-magnetic metals, plain r²SCAN missed 22 measured heats of solution by 0.13 eV on average and up to 0.5, 32 changes of volume by 0.6 Å³ and up to 3.8, with transition metals' the worst, and 18 bindings with a vacancy by 0.07 eV and up to 0.2, and all three heats at saturation were 0.3 to 0.7 eV too high; no compound was checked."}, "notes": ["One atom of P took the place of one of Ge or Cu in a supercell of 64 atoms that repeats every 9.9 Å, and the atoms were relaxed in the fixed cell. Each of three unlike sites was calculated.", "No site between the atoms was calculated. Each relaxation kept its starting symmetry, so a lower form with less would have been missed. Zero-point motion and the entropy of vibrations are left out.", "An element's sites are numbered in the order in which the structure lists them."], "values": {"replaces": "Ge", "heat_of_solution_from_its_element_eV": 0.1, "chemical_potential_of_the_replaced_atom_for_that_heat_from_its_element_eV": 0.0, "heat_of_solution_at_saturation_eV": 0.47, "change_of_volume_Å3_per_solute_atom": -1.9}, "structure": {"origin_choice": 2, "cell": {"a": 4.173, "b": 5.237, "c": 4.527}, "sites": [["Cu", "2a", 0.25, 0.25, 0.1648], ["Cu", "4e", 0.25, 0.0014, 0.6638], ["Ge", "2b", 0.25, 0.75, 0.1755]], "relaxed_in": "r²SCAN", "starting_structure": "a calculated one from the Materials Project"}, "ground_state": {"method": "r²SCAN", "program": "dft", "energy_above_hull_meV_per_atom": 15, "magnetic_order": "none"}, "notes_on_the_results": {"notes": ["Its heat of solution on Ge is 0.10 eV, counted from black P (space group Cmce; measured enthalpies start from red P or else from white P, which lies higher). That is for the growth of the host that favours the solute most, with a chemical potential, counted from the element at 0 K, of 0.00 eV for Ge, in equilibrium with elemental Cu. It would be 1.38 eV on Cu2 and 1.43 eV on Cu1, in the growth that favours each. At saturation the heat on Ge is 0.47 eV, with chemical potentials, counted from the elements at 0 K, of −0.37 eV for P and 0.00 eV for Ge, in equilibrium with elemental Cu and solid Cu₂P from Alexandria. The higher that is, the less dissolves.", "Relaxing moves the nearest atoms: 12 Cu by 0.02 Å inwards on average. By the cell's stress and the host's bulk modulus, each atom of P would shrink the crystal by 1.9 Å³, or 16% of a mean atom's volume. No moment was put on the solute."]}, "run_times": {"this_property": ["Choice of a supercell: 2 s on 16 vCPUs (Intel Xeon).", "r²SCAN single point, 9 runs: from 9 s (8 atoms, 1,728 k-points) to 4.6 min (64 atoms, 6×6×6 k-mesh) on 16 vCPUs (AMD EPYC), summing to 18 min.", "r²SCAN relaxation in a fixed cell, 6 runs (64 atoms, 3×3×3 k-mesh): from 50 s (4 steps) to 1.9 min (5 steps) on 16 vCPUs (AMD EPYC), summing to 7.8 min.", "Together these used 7.0 vCPU-hours.", "Its runs, timed or not, include those on the perfect crystal, but not any shared ones behind its elements' energies and its competing phases."]}}